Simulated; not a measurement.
{"formula": "Sr4Se3S", "space_group": "R-3m", "property": "point defect", "of": {"defect": "Se vacancy", "site": ["Se", "6c", 0, 0, 0.2486]}, "method": {"name": "HSE06 supercell at one k-point, with the atoms held where r²SCAN+rVV10 left them after a search in PBEsol, and corrected for its size", "program": "VASP 6.6.1, with our DFT code for the band gap and the permittivities, and pydefect 0.10.1 for the correction", "known_error": "Seven anion vacancies' levels were 0.5 eV from measured ones on average."}, "notes": ["The remaining notes are on the crystal's structure and ground state.", "The gap in r²SCAN+rVV10 is typically 20 to 30% too narrow, by our tests."], "caution": "Some of these results are doubtful; see the notes after them.", "values": {"host_band_gap_eV": 3.09, "stable_charges": [2, 1, 0], "further_charges_may_be_stable": true, "transition_levels": [{"charges": "+2/+1", "above_valence_band_eV": 1.5, "below_conduction_band_eV": 1.59}, {"charges": "+1/0", "above_valence_band_eV": 2.58, "below_conduction_band_eV": 0.52}]}, "structure": {"cell": {"a": 4.373, "c": 42.869}, "sites": [["Sr", "6c", 0, 0, 0.127], ["Sr", "6c", 0, 0, 0.3757], ["Se", "3a", 0, 0, 0], ["Se", "6c", 0, 0, 0.2486], ["S", "3b", 0, 0, 0.5]], "relaxed_in": "r²SCAN+rVV10", "starting_structure": "a calculated one from the Materials Project"}, "ground_state": {"method": "r²SCAN+rVV10", "program": "our DFT code", "energy_above_hull_meV_per_atom": 4, "magnetic_order": "none"}, "notes_on_the_results": {"notes": ["Charges from +2 to 0 were calculated, in a supercell of 56 atoms whose images lie 11.6 Å apart. There, at one mean-value k-point, away from Γ, VASP relaxed seven defect structures with PBEsol, and then, with r²SCAN+rVV10, the best at each charge that the defect held. A relaxation stops, often at its first step in the second functional, once it is predicted to gain under 4 meV more in the first or 8 meV in the second, and that gain is counted. One that runs out of steps may have up to 50 meV left. The size correction (after Kumagai and Oba) uses a static permittivity of 10.2. Of two sites it is on the one that is lowest at a charge of +2, by 0.01 eV in PBEsol. Its other charges were started only there, and on another site its levels may differ.", "VASP then ran HSE06 on three of the defect's structures and on the perfect cell, with the atoms held. Those are the states that were stable in r²SCAN or might become so, and the hybrid hasn't tested any other charge. The valence-band top is the perfect cell's highest level, moved by r²SCAN's step from its k-point to the true top, and the gap of 3.1 eV is HSE06's by our DFT code.", "As the Fermi level rises through the gap, the defect's charge goes from +2 to +1, then 0. (+2/+1) lies 1.50 eV above the valence-band top and 1.59 eV below the conduction-band bottom. (+1/0) lies 2.58 eV above the valence-band top and 0.52 eV below the conduction-band bottom. No negative state was found to be stable in the gap.", "Counting from the valence-band top, the study from r²SCAN+rVV10's energies, in the same gap, has (+2/+1) at 1.36 eV; (+1/0) at 2.58 eV.", "At a charge of +2, its 6 nearest Sr (at first 3.11 Å away) move about 0.2 Å outwards. At a charge of +1, with one unpaired electron and 64% of the atoms' spin on six Sr, its 6 nearest Sr (at first 3.11 Å away) move about 0.1 Å outwards. At a charge of 0, its 6 nearest Sr (at first 3.11 Å away) move about 0.05 Å inwards.", "No run was made at a negative charge, since the search stops where PBEsol shows no level of the defect's own for more electrons, so such a state isn't ruled out.", "HSE06 often makes so wide a gap too narrow, by a few tenths of an eV or, in the widest, by over 2 eV, so levels may lie further from one edge or both than is given, and one just inside the true gap may be missed."]}, "run_times": {"this_property": ["Our DFT code, r²SCAN single point, 2 runs (8 atoms): 5 s (49 k-points) and 12 s (196 k-points) on 4 vCPUs (AMD EPYC).", "Our DFT code, r²SCAN single point with band energies, 2 runs (8 atoms, 49 k-points): 9 s (bands at 9 k-points) and 11 s (bands at 41 k-points) on 4 vCPUs (AMD EPYC).", "Our DFT code, HSE06 single point with band energies (8 atoms, 49 k-points, bands at 1 k-point): 26 s on 16 vCPUs (AMD EPYC).", "Our DFT code, r²SCAN single point with band energies (8 atoms, 100 k-points, bands at 4 k-points): 16 s on 4 vCPUs (Intel Xeon).", "Our DFT code, r²SCAN DFPT Γ-point phonons, permittivity and Born charges with their ground state (8 atoms, 49 k-points, further k-points of its own for the field's response): 14 s on 16 vCPUs (AMD EPYC).", "pydefect, finite-size charge corrections, 9 runs: 2 to 3 s each on 4 vCPUs, summing to 22 s.", "Its runs, timed or not, include those on the perfect crystal, and the semilocal search for the defect's structures."]}}